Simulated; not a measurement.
{"formula": "CsIn4Cl5", "space_group": "C2/m", "property": "electric field gradients and quadrupole couplings", "method": {"name": "r²SCAN+rVV10", "program": "dft", "known_error": "In our tests on 74 crystals, 83 quadrupole couplings of various elements lay typically 10% from the measured ones, and within 25% four times in five, though small ones can be far off."}, "notes": ["The gradients are for atoms at rest. Vzz is the tensor's principal value of largest size. A coupling is the size of eQVzz/h, for the isotope's tabulated quadrupole moment Q (Stone, IAEA, INDC(NDS)-0833, 2021). A site's number counts its element's sites in the structure's order.", "Spin–orbit coupling is left out, which can move the gradients at and beside In. In our tests it moved some heavy elements' by next to nothing, and Bi's in Bi₂Se₃ by over half.", "The remaining notes are on the crystal's structure and ground state.", "The gap of a halide in r²SCAN+rVV10 is typically 25 to 35% too narrow, by our tests."], "caution": "Some of these results are doubtful; see the notes after them.", "structure": {"cell": {"a": 15.002, "b": 4.653, "c": 10.791, "beta": 117.89}, "sites": [["Cs", "2a", 0, 0, 0], ["In", "4i", 0.199, 0, 0.7907], ["In", "4i", 0.4001, 0, 0.5953], ["Cl", "2c", 0, 0, 0.5], ["Cl", "4i", 0.2099, 0, 0.3313], ["Cl", "4i", 0.376, 0, 0.0936]], "relaxed_in": "r²SCAN+rVV10", "starting_structure": "a calculated one from the Alexandria database"}, "values": {"sites": {"Cs": {"Vzz_1e21_V_per_m2": -3.39, "asymmetry": 0.23, "isotope": "133Cs", "quadrupole_coupling_size_MHz": 0.281, "highest_NQR_line_MHz": 0.06}, "In1": {"Vzz_1e21_V_per_m2": 1.45, "asymmetry": 0.99, "isotope": "115In", "quadrupole_coupling_size_MHz": 27.1, "highest_NQR_line_MHz": 4.14}, "In2": {"Vzz_1e21_V_per_m2": -2.25, "asymmetry": 0.76, "isotope": "115In", "quadrupole_coupling_size_MHz": 42.0, "highest_NQR_line_MHz": 6.66}, "Cl1": {"Vzz_1e21_V_per_m2": -0.89, "asymmetry": 0.26, "Vzz_axis": "at 45° to its shortest bond (to In)", "isotope": "35Cl", "quadrupole_coupling_size_MHz": 1.75, "highest_NQR_line_MHz": 0.884}, "Cl2": {"Vzz_1e21_V_per_m2": 0.93, "asymmetry": 0.51, "Vzz_axis": "at 23° to its shortest bond (to In)", "isotope": "35Cl", "quadrupole_coupling_size_MHz": 1.84, "highest_NQR_line_MHz": 0.962}, "Cl3": {"Vzz_1e21_V_per_m2": -0.85, "asymmetry": 0.13, "Vzz_axis": "along a", "isotope": "35Cl", "quadrupole_coupling_size_MHz": 1.68, "highest_NQR_line_MHz": 0.844}}}, "ground_state": {"method": "r²SCAN+rVV10", "program": "dft", "energy_above_hull_meV_per_atom": 120, "magnetic_order": "none"}, "notes_on_the_results": {"notes": ["By Löwdin's projections, Cl1's p orbital along the axis of Vzz holds 1.82 electrons, and the two across it 1.80 each on average; Cl2's p orbital along the axis of Vzz holds 1.79 electrons, and the two across it 1.82 each on average; Cl3's p orbital along the axis of Vzz holds 1.82 electrons, and the two across it 1.81 each on average. These counts move charge from anions to cations, so they compare only between sites with like neighbours, and to about 0.03 electron. In our tests an imbalance of under 0.2 electron followed the gradient poorly.", "Where the asymmetry is near 1, Vzz's sign and axis say little."]}, "run_times": {"this_property": ["r²SCAN+rVV10 single point with electric field gradients (10 atoms, 120 k-points): 14 s on 16 vCPUs (Intel Xeon).", "r²SCAN+rVV10 single point (10 atoms, 120 k-points): 18 s on 16 vCPUs (Intel Xeon).", "Together these used 8.5 vCPU-minutes."]}}